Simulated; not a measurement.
{"formula": "HfMn2Al5", "space_group": "I4/mmm", "property": "magnetic moments under pressure", "method": {"name": "r²SCAN, from cells of slightly less and more volume with the shape and atoms relaxed, at 0 K", "program": "dft", "known_error": "In our tests of r²SCAN on three strongly magnetic metals, the net moment's fall with pressure was within 12% of the measured one in two of them, but three times too small in YFe₂, and in 29 crystals whose d ln m/d ln V was 1 or more, another meta-GGA found no magnetic order in half, and typically differed by a factor of two in the rest."}, "notes": ["The values leave out spin–orbit coupling.", "The remaining notes are on the crystal's structure and ground state.", "r²SCAN can give a metal moments that are too large, or that the real one lacks, and can choose the wrong order."], "values": {"log_moment_slope_with_log_volume": 1.45, "hydrostatic_bulk_modulus_GPa": 104}, "structure": {"cell": {"a": 3.957, "c": 15.503}, "sites": [["Hf", "2a", 0, 0, 0], ["Mn", "4e", 0, 0, 0.2431], ["Al", "2b", 0, 0, 0.5], ["Al", "8g", 0, 0.5, 0.1375]], "relaxed_in": "r²SCAN", "starting_structure": "a calculated one from the Open Quantum Materials Database"}, "ground_state": {"method": "r²SCAN", "program": "dft", "energy_above_hull_meV_per_atom": 0, "magnetic_order": "ferromagnetic"}, "notes_on_the_results": {"notes": ["With 2% less and more volume (steps of 0.02 in ln V), and the shape and atoms relaxed, in the same magnetic order, the pressure changes by +2.23 and −1.93 GPa, which is a bulk modulus of 104 GPa. Each 1% of volume changes a by 0.33% and c by 0.34%.", "The integral of the spin density's size, which is 0.86 μB per atom, changes by −2.73% when squeezed and by +3.07% when stretched, so d ln m/d ln V is 1.45. The net moment changes by −0.124 and +0.159 μB per formula unit."]}, "run_times": {"this_property": ["r²SCAN relaxation in a fixed cell, 5 runs (8 atoms, 800 k-points, spin-polarised): from 10 s (1 step) to 24 s (4 steps) on 16 vCPUs (AMD EPYC), summing to 86 s."]}}